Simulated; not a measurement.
{"formula": "K2UNp2Te6", "space_group": "C2/m", "property": "relaxed structure and formation energy", "method": {"name": "r²SCAN+rVV10", "program": "dft", "known_error": "On compounds of Pa to Cm in our tests, with or without rVV10, it missed over 50 measured formation enthalpies by 0.07 to 0.08 eV per atom and 147 volumes by 2.2% on average."}, "notes": ["A learned potential took the relaxation's first steps, and DFT finished it. No distortion of lower symmetry was looked for, except any that an order of spins or orbitals brings, so the crystal may be unstable against one.", "The hull is built from a list of measured and predicted phases of these elements, in the same method. Most of those were relaxed by a learned potential and then loosely by DFT, which in a few left the potential's cell as it was.", "In our tests the cohesive energies of Th to Cm missed by up to 1 eV per atom.", "A label such as Te1 counts that element's sites, in the structure's order.", "The formation energy is relative to bcc K, α-U, α-Np and trigonal Te.", "Our list of phases has no other structure of this formula, so none was compared.", "A partly filled 5f shell has several states in r²SCAN, and a calculation can end in one that is up to 0.1 eV per atom above the lowest, with another gap and another ranking of the magnetic orders. In our tests, r²SCAN's volumes for metals with moments on uranium, plutonium or americium ran from 6% too small to 15% too large.", "The moments on uranium and neptunium are the spins alone, without the orbital moment, which opposes the spin and is usually as large or larger. The real moments on uranium and neptunium, and their order, may be quite different, and in many such metals they vanish.", "Uranium and neptunium have no stable isotopes, so this crystal is radioactive.", "r²SCAN+rVV10 can give a metal moments that are too large, or that the real one lacks, and can choose the wrong order."], "caution": "Some of these results are doubtful; see the notes after them.", "values": {"formation_energy_eV_per_atom": -1.291, "energy_above_hull_meV_per_atom": null, "cohesive_energy_eV_per_atom": 4.26, "band_gap_eV": 0.0, "states_at_fermi_level_per_eV_per_atom": 0.09, "unenhanced_sommerfeld_coefficient_mJ_per_K2_per_mol_of_atoms": 0.22, "density_g_per_cm3": 6.02, "volume_Å3_per_atom": 38.99, "magnetic_order": "ferromagnetic", "kind_of_order_is_decided_in_this_method": false, "net_moment_μB_per_formula_unit": 10.0, "formation_energy_with_spin_orbit_eV_per_atom": -1.254, "band_gap_with_spin_orbit_eV": 0.0, "states_at_fermi_level_with_spin_orbit_per_eV_per_atom": null, "dimensions_of_bonding": 3, "is_polar": false, "nearest_neighbours_Å": {"U–Te": 3.08, "Np–Te": 3.13, "K–Te": 3.49}, "neighbours": {"K": "6 Te (2 at 3.49, 2 at 3.50 and 2 at 3.51 Å) [KTe₆ octahedron, angles 79 to 101°]", "U": "6 Te (4 at 3.08 and 2 at 3.12 Å) [UTe₆ octahedron]", "Np": "6 Te (2 at 3.13, 2 at 3.15 and 2 at 3.16 Å) [NpTe₆ octahedron, angles 87 to 93°]", "Te1": "1 U at 3.12 Å, 2 Np at 3.13 Å and 2 K at 3.49 Å", "Te2": "1 U at 3.08 Å, 2 Np at 3.15 and 3.16 Å and 2 K at 3.50 and 3.51 Å"}, "lowest_mixture_of_other_formulas": null, "energy_above_that_mixture_meV_per_atom": null}, "structure": {"cell": {"a": 7.837, "b": 13.42, "c": 8.564, "beta": 107.78}, "sites": [["K", "4g", 0, 0.169, 0], ["U", "2c", 0, 0, 0.5], ["Np", "4h", 0, 0.3336, 0.5], ["Te", "4i", 0.2584, 0, 0.2859], ["Te", "8j", 0.2369, 0.1623, 0.7135]], "relaxed_in": "r²SCAN+rVV10", "before_relaxation": {"source": "a calculated one from the Alexandria database", "space_group": "C2/m", "cell": {"a": 7.737, "b": 13.381, "c": 8.798, "beta": 107.19}, "sites": [["K", "4g", 0, 0.1672, 0], ["U", "2c", 0, 0, 0.5], ["Np", "4h", 0, 0.3327, 0.5], ["Te", "4i", 0.262, 0, 0.2938], ["Te", "8j", 0.2358, 0.1641, 0.7075]]}}, "notes_on_the_results": {"notes": ["The values with spin–orbit coupling rest on a further run, with no atom moved and the spins started along c. All the others leave it out. With Pa to Cm we haven't tested the coupling's effect on the formation energy against measurement, and it can differ much between functionals and between programs. The states vary steeply with energy near the Fermi level, so their average can be far from the density at that level itself.", "The states at the Fermi level are averaged over about 0.1 eV. Its bands overlap so little that this average may be what gives it most of them, so they and the Sommerfeld coefficient are only rough.", "Through its 6 Te, U shares edges with 6 Np. Through its 6 Te, Np shares edges with 3 U and 3 Np. That count leaves out K.", "The magnetic order is undecided, since an order that lay near or below parallel spins in rougher runs has no final run on this structure.", "The gap depends on the magnetic order: on the k-points of the final runs in r²SCAN+rVV10, an order with opposed spins at +15.1 meV per U or Np atom has a gap of about 0.4 eV, where the given order has none.", "Any gap is under 0.05 eV, as the valence and conduction bands touch or nearly do. DFT can miss strong correlation in the 5f bands of uranium and neptunium, so the real states at the Fermi level may be quite different.", "With spin–orbit coupling it has no gap, as the valence and conduction bands, of both spins together, touch. Without it there is none, as they touch.", "Its bands, in r²SCAN+rVV10, touch or overlap only slightly, and that functional can close a real gap."]}, "run_times": {"relaxation_and_ground_state": ["The learned potential PET-OMat, first guess at the structure, which DFT may not use (11 atoms): 8 s on 4 vCPUs (Intel Xeon).", "r²SCAN+rVV10 single point (11 atoms, 3×3×3 k-mesh, spin-polarised): 3.4 min on 4 vCPUs (Intel Xeon).", "r²SCAN+rVV10 single point, 17 runs (spin-polarised, light settings): from 99 s (11 atoms, 5×5×5 k-mesh) to 81 min (22 atoms, 72 k-points) on 16 vCPUs, summing to 2.9 h.", "r²SCAN+rVV10 single point, 4 runs (spin-polarised): from 18 min to 52 min (both of those: 22 atoms, 72 k-points, light settings) on 32 vCPUs (Intel Xeon), summing to 2.3 h.", "r²SCAN+rVV10 relaxation, 4 runs (spin-polarised): from 6.5 min (11 atoms, 245 k-points, 3 steps) to 21 min (22 atoms, 30 k-points, 7 steps) on 16 vCPUs (Intel Xeon), summing to 53 min.", "r²SCAN+rVV10 relaxation, 4 runs (22 atoms, spin-polarised): from 64 min (72 k-points, 2 steps) to 4.5 h (120 k-points, 5 steps) on 32 vCPUs (Intel Xeon), summing to 8.8 h.", "r²SCAN+rVV10 single point, with its SCF unconverged, 4 runs (spin-polarised): from 9.3 min to 32 min (both of those: 22 atoms, 72 k-points, light settings) on 16 vCPUs (Intel Xeon), summing to 74 min.", "r²SCAN+rVV10 relaxation, with its SCF unconverged, 4 runs (22 atoms, spin-polarised): from 7.2 min (24 k-points) to 32 min (120 k-points) on 16 vCPUs (Intel Xeon), summing to 67 min.", "r²SCAN+rVV10 single point with band energies, with its SCF unconverged, 6 runs (11 atoms, 245 k-points, spin-polarised): from 14 min to 33 min (both of those: bands at 52 k-points) on 16 vCPUs (Intel Xeon), summing to 2.4 h.", "r²SCAN+rVV10 single point with band energies, 3 runs (11 atoms, 245 k-points, spin-polarised): from 32 min (bands at 22 k-points) to 57 min (bands at 342 k-points) on 32 vCPUs (Intel Xeon), summing to 2.1 h.", "r²SCAN+rVV10 single point with density of states (11 atoms, 48 k-points, 384-point k-mesh for the density of states, spin-polarised): 14 min on 16 vCPUs (Intel Xeon).", "r²SCAN+rVV10+SOC single point with density of states (11 atoms, 48 k-points, 384-point k-mesh for the density of states): 95 min on 16 vCPUs (Intel Xeon).", "r²SCAN+rVV10+SOC single point with band energies (11 atoms, 48 k-points, bands at 14 k-points): 86 min on 16 vCPUs (Intel Xeon).", "Together these used 613 vCPU-hours."]}}